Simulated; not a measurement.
{"formula": "LaPtGa6", "space_group": "P4/mmm", "property": "electron–phonon coupling and superconductivity", "method": {"name": "Harmonic phonons and their coupling to the electrons by linear response in PBEsol, with spin–orbit coupling, and then the isotropic Eliashberg equations, with an assumed μ* of 0.13, the conventional value (arXiv:cond-mat/9604124), which we take at the phonons' root mean square energy", "program": "dft", "known_error": "In our tests on 11 heavy superconductors it gave 0.4 to 3.4 times the measured transition temperatures, and typically 0.8 times."}, "notes": ["The mesh of phonons stands for a supercell 12 Å wide. The electrons' smearing of 0.4 eV, with which the phonons were calculated, can hide a weak charge-density wave. For the sums over the Fermi surface, the phonons and their coupling were interpolated onto a much denser mesh.", "Our own script gets the gap at 0 K, which is Δ and not 2Δ, from the isotropic transition by Mitrović's fit, the coherence length from that gap, and the penetration depth from λ and the plasma energy, as means over directions for a crystal without defects.", "It's in PBEsol since we don't run r²SCAN's linear response with spin–orbit coupling."], "caution": "Some of these results are doubtful; see the notes after them.", "values": {"electron_phonon_coupling_lambda": 0.44, "lambda_by_the_element_that_moves": {"La": 0.08, "Pt": 0.07, "Ga": 0.29}, "three_lowest_branches_share_of_lambda_percent": 26, "most_strongly_coupled_share_of_the_zone_that_gives_half_of_lambda_percent": 38, "superconducting_temperature_K": 0.38, "superconducting_temperature_at_other_mu_star_K": {"0.10": 0.79, "0.16": 0.16}, "superconducting_temperature_anisotropic_K": 0.4, "superconducting_temperature_by_mcmillans_formula_K": 0.47, "superconducting_temperature_by_allen_and_dynes_formula_K": 0.47, "superconducting_gap_meV": 0.059, "london_penetration_depth_nm": 54, "coherence_length_nm": 1600, "sommerfeld_coefficient_with_phonon_enhancement_mJ_per_K2_per_mol_of_formula_units": 8.5, "states_of_both_spins_at_fermi_level_per_eV_per_atom": 0.31, "plasma_energy_eV": 4.4, "root_mean_square_fermi_speed_1e6_m_per_s": 0.66, "coupling_weighted_logarithmic_mean_phonon_energy_meV": 11, "coupling_weighted_root_mean_square_phonon_energy_meV": 15, "lambda_times_mean_square_phonon_energy_meV2": 100, "phonon_energy_below_which_half_of_lambda_lies_meV": 11, "highest_phonon_energy_meV": 34}, "structure": {"cell": {"a": 4.373, "c": 7.955}, "sites": [["La", "1a", 0, 0, 0], ["Pt", "1b", 0, 0, 0.5], ["Ga", "2h", 0.5, 0.5, 0.1521], ["Ga", "4i", 0, 0.5, 0.3294]], "relaxed_in": "r²SCAN", "starting_structure": "a calculated one from the Alexandria database"}, "ground_state": {"method": "r²SCAN", "program": "dft", "energy_above_hull_meV_per_atom": 0, "magnetic_order": "none"}, "notes_on_the_results": {"notes": ["The values aren't for the structure given, but for the one to which it relaxes again in PBEsol without spin–orbit coupling, where its volume is 1.8% smaller.", "The anisotropic transition temperature is from equations that let the gap vary over the Fermi surface, and follow the density of states away from the Fermi level. At a quarter of that temperature, the middle 90% of the states at the Fermi level have gaps of 0.054 to 0.066 meV, a spread of 20% of their mean. With a transition under 1 K, that spread is unsure, and isn't among the values.", "With an eighth of the points on the mesh for the Fermi surface, λ comes out within 1%, and the transition within 0.1 K. The full mesh's density of states is within 3% of the converged one. The phonons' own mesh wasn't refined. At q = (0, 0, 0.5), q = (0.5, 0, 0.5) and q = (0.5, 0.5, 0.5) in the reciprocal axes of the cell that is given, where a distortion would double the primitive cell, the phonons are merely interpolated, so an instability there could be missed."]}, "run_times": {"this_property": ["PBEsol single point, 2 runs (8 atoms): 7 s (64 k-points) and 18 s (576 k-points) on 4 vCPUs (Intel Xeon).", "PBEsol relaxation (8 atoms, 294 k-points, 5 steps): 19 s on 4 vCPUs (Intel Xeon).", "PBEsol+SOC DFPT electron–phonon coupling with its ground state, Boltzmann resistivity and Eliashberg equations (8 atoms, 216 k-points, 8-point q-mesh, 4,096-point fine k- and q-mesh): 3.5 h on 60 vCPUs (Intel Xeon).", "Together these used 208 vCPU-hours."]}}